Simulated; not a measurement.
{"formula": "ScPu2Br6", "space_group": "C2/m", "property": "effective masses", "method": {"name": "r²SCAN+rVV10 without spin–orbit coupling or phonons, as the bare bands' conductivity masses, averaged over each edge's carriers at 300 K", "program": "The DFT code and BoltzTraP2 26.3.1"}, "notes": ["A carrier's mass is the harmonic mean over directions.", "The distance to the next band is the least at one k-point, among the states within 0.1 eV of the edge.", "A density-of-states mass is that of one band with both spins which would hold as many carriers.", "The moments are held in their order, which a real crystal may have lost at 300 K. Another order, even of nearly the same energy, can halve or double a heavy mass.", "Values are capped at 50 mₑ. A heavier mass is only rough, and the interpolation's noise can make it far too light.", "In reality an actinide's 5f bands are much changed by spin–orbit coupling and by correlation, which are left out, so the figures for any edge that is made of them are only a rough guide.", "Coordinates of k are in the reciprocal axes of the conventional cell.", "The remaining notes are on the crystal's structure and ground state.", "A partly filled 5f shell has several states in r²SCAN, and a calculation can end in one that is up to 0.1 eV per atom above the lowest, with another gap and another ranking of the magnetic orders.", "r²SCAN puts the filled 5f levels of plutonium too high and the empty ones too low, so the real gap may be much wider than r²SCAN's, as it was by 1.5 to 2 eV in our tests of three dioxides.", "The ground state's two gaps alone don't show whether spin–orbit coupling has inverted the bands.", "r²SCAN+rVV10 can choose the wrong magnetic order, or give one to a crystal that really has none."], "caution": "Some of these results are doubtful; see the notes after them.", "values": {"electron_mass_mₑ": 11, "electron_masses_by_direction_mₑ": {"along b": 4.7, "at 26° from [101]": 14, "along [10−1]": "over 50"}, "electron_mass_within_layers_mₑ": 7.1, "electron_density_of_states_mass_mₑ": 9.4, "effective_density_of_conduction_states_at_300_K_per_cm3": 7.2e+20, "conduction_bottom_at": "near k = (0, 0.47, 0.5)", "distance_to_the_next_conduction_band_of_its_spin_eV": 0.02, "distance_to_the_conduction_bottom_of_the_other_spin_eV": 0.3, "hole_mass_mₑ": 6.3, "hole_masses_by_direction_mₑ": {"along b": 2.3, "at 25° from the normal to the ab plane": 26, "along [10−1]": "over 50"}, "hole_mass_within_layers_mₑ": 4.2, "hole_density_of_states_mass_mₑ": 9.1, "effective_density_of_valence_states_at_300_K_per_cm3": 6.9e+20, "valence_top_at": "near k = (0.5, 0.23, 0.33)", "distance_to_the_next_valence_band_of_its_spin_eV": 0.07, "distance_to_the_valence_top_of_the_other_spin_eV": "over 3"}, "structure": {"cell": {"a": 15.419, "b": 3.852, "c": 9.602, "beta": 107.79}, "sites": [["Sc", "2a", 0, 0, 0], ["Pu", "4i", 0.3224, 0, 0.6463], ["Br", "4i", 0.0215, 0, 0.2916], ["Br", "4i", 0.3202, 0, 0.337], ["Br", "4i", 0.3703, 0, 0.9754]], "relaxed_in": "r²SCAN+rVV10", "starting_structure": "a calculated one from the Alexandria database"}, "ground_state": {"method": "r²SCAN+rVV10", "program": "dft", "energy_above_hull_meV_per_atom": 42, "magnetic_order": "ferromagnetic"}, "notes_on_the_results": {"notes": ["Electrons, whose edge lies at a point near k = (0, 0.47, 0.5): 4.72 mₑ along b, 14.4 at 26° from [101] and 490 along [10−1], with a harmonic mean of 10.6. Within the layers the mass runs from 4.72 mₑ along b to 14.4 at 26° from [101], with a harmonic mean of 7.11. Their density-of-states mass, that of one band with both spins which would hold as many carriers as all their valleys do, is 9.40 mₑ. At the edge's own wavevector, the next band of its spin lies 0.04 eV higher. Among the states within 0.1 eV of the edge, that vertical distance falls to about 0.02 eV. The other spin's edge lies about 0.30 eV higher.", "Holes, whose edge lies at a point near k = (0.5, 0.23, 0.33): 2.28 mₑ along b, 26.2 at 25° from the normal to the ab plane and 360 along [10−1], with a harmonic mean of 6.26. Within the layers the mass runs from 2.28 mₑ along b to 26.3 at 26° from [101], with a harmonic mean of 4.20. Their density-of-states mass, that of one band with both spins which would hold as many carriers as all their valleys do, is 9.12 mₑ. At the edge's own wavevector, the next band of its spin lies 0.19 eV lower. Among the states within 0.1 eV of the edge, that vertical distance falls to about 0.07 eV. The other spin's edge lies about 3.63 eV lower.", "HSE06 puts the conduction bottom near k = (0.33, 0.33, 0.33), so the electrons' masses may differ from these.", "HSE06 puts the valence top near k = (1, 0.22, −0.5), so the holes' masses may differ from these.", "The gap of these bands, 0.11 eV, is well under HSE06's, 0.87, so their edges may be other states than the real ones, or have other shapes.", "The remaining notes are on the crystal's structure and ground state.", "The ground state's moments on plutonium are the spins alone, without the orbital moments that spin–orbit coupling brings. The real moments on plutonium, and their order, may be quite different, or they may vanish."], "on_the_method": {"known_error": "We have no test on magnets or on bands as narrow as its electrons' and holes', whose masses depend strongly on the functional, and whose real carriers often hop as small polarons."}}, "run_times": {"this_property": ["r²SCAN+rVV10 single point with band energies, 6 runs (9 atoms, 150 k-points, spin-polarised): from 44 s (bands at 2 k-points) to 2.1 min (bands at 320 k-points) on 16 vCPUs (Intel Xeon), summing to 8.7 min.", "BoltzTraP2, band interpolation and Boltzmann transport (9 atoms, 9 bands, 599 irreducible k-points): 11 s on 4 vCPUs (AMD EPYC).", "Together these used 2.3 vCPU-hours."]}}